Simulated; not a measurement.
{"molecule": "TiCl3(NSi2H6)", "what": "How trichloro(disilylamido)titanium ionises, takes up an electron and breaks into ions, in the gas", "formula": "H6Cl3NSi2Ti", "ligands": {"NSi2H6": "disilylamido"}, "about": "Each species is calculated as one molecule in vacuum, in its lowest form found. Molecules are chosen to fill series, and some have never been made.", "series": ["The ions of MCl3(NSi2H6), in the gas", "The ions of TiCl3X, in the gas", "Ions by the loss of Cl from MCl3(NSi2H6), in the gas", "Ions by the loss of Cl from TiCl3X, in the gas", "Ions by the loss of NSi2H6 from MCl3(NSi2H6), in the gas", "Ions by the loss of X from TiCl3X, in the gas"], "method": {"program": "PySCF 2.15.1, with density fitting. Our own code converges most of its orbitals, by direct minimisation, moves the atoms, and does some of its sums in a faster order.", "structures": "Relaxed in ωB97X-D3(BJ) and def2-TZVP (def2-SVP on C and H past 12 atoms), with core potentials beyond Kr, and with diffuse s and p functions for an anion. Differences of its forces gave the harmonic vibrations. Hirshfeld's charges and spins rest on spherical, spin-restricted Hartree–Fock atoms in their ground configurations, with fractional fillings.", "search": "A neutral's shapes, conformers and spins were searched with the learned potential OrbMol-v2, and then with DFT. Each ion was relaxed in its likely spins, first in def2-SVP, from the neutral's structure, from forms that the potential proposed and, with up to 8 atoms, from stretched and bent ones. It's the lowest form that any start reached, even if its bonds changed. Other isomers weren't searched for, and may lie lower.", "energies": "Differences of single points on those structures, with all electrons and scalar relativity (X2C), in x2c-TZVPPall with diffuse s, p and d functions (on H, x2c-TZVPall with a diffuse s). Each electronic state is the lowest found in ωB97X-D3(BJ), and the other methods start from it. Open shells are unrestricted, and so is a singlet where that was found to lower it. The main method is ωB97M-V, whose VV10 term is added after convergence, and B2GP-PLYP is a double hybrid. Each species has the spin that is lowest in ωB97M-V, unless all three other functionals put another lower. PBE0, and r²SCAN more so, tend to spread a hole or an extra electron too widely, which makes such ions too stable. An anion counts only if it holds its electron, in ωB97M-V and at its own structure, since the energy of one that doesn't depends on the basis.", "CCSD(T)": "On BHandHLYP's determinant of the same state, in x2c-QZVPPall with diffuse s to f functions (on H, x2c-TZVPPall with diffuse s and p). The empty orbitals are cut to the natural ones with fillings over about 10⁻⁴, and MP2 adds the rest. The valence is correlated, with the outer core of groups 1 to 12 and the filled d shell of groups 13 and 14. It isn't extrapolated to a complete basis.", "shared_terms": "Every method's value includes the same spin–orbit shift, from two-component X2C with Boettger's screening, in a split-valence basis, with 30% exact and 70% non-collinear Slater exchange, whose spin part is scaled where a transition metal's spin would otherwise change. In tests that scaling itself lowered a state by up to 0.14 eV (2% of an ionisation energy), and which states had it isn't recorded. The shift can also miss much of a degenerate level's lowering, which matters most in small radicals of heavy metals. Adiabatic values and thresholds are for 0 K, with the same unscaled zero-point energies. Vertical ones have none. An affinity is positive where the anion lies below the neutral.", "neutrals_whose_search_was_refined_in_PBE0-D3(BJ)_in_dft": ["TiCl3(NSi2H6)", "TiCl3", "NSi2H6"]}, "checks_against_measurements": ["On 24 measured vertical ionisation energies of transition metals' compounds (d⁰ and d¹⁰ halides and oxides, metallocenes and two carbonyls), ωB97M-V is off by a mean of 0.22 eV (2.3%), which passes the limit of 5% that was set beforehand, as do its trends. It had no case like this one, so this counts as unchecked.", "On 23 measured adiabatic ionisation energies of transition metals' compounds (small oxides, carbonyls, Cp compounds and three monofluorides), ωB97M-V is off by a mean of 0.22 eV (2.9%), which passes the limit of 5% that was set beforehand, as do its trends. It had no case like this one, so this counts as unchecked.", "On 36 measured adiabatic electron affinities of transition metals' compounds (mostly oxides and carbonyls, with only two halides), ωB97M-V is off by a mean of 0.20 eV (9.8%), which passes the limit of 12% that was set beforehand, as do its trends. It had no case like this one, so this counts as unchecked.", "On 14 measured vertical detachment energies (two thirds of them of metal halides' closed-shell anions), ωB97M-V is off by a mean of 0.13 eV (2.7%), but that is too few to judge. It gave no value for 1 more. Its mean signed error is -2.0%, and its largest is 0.22 eV. Its differences between related molecules are 17% off, and 5 of the 5 that are clearly not zero have the right sign. The other methods' mean errors are PBE0-D3(BJ) 11.1% on 14, r²SCAN-D4 15.0% on 14, B2GP-PLYP-D3(BJ) 5.4% on 14, CCSD(T) 1.2% on 14.", "On 16 measured thresholds of dissociative ionisation (of halomethanes, three hydrides and three carbonyls), ωB97M-V is off by a mean of 0.25 eV (2.1%), which passes the limit of 3% that was set beforehand, as do its trends. It had no case like this one, so this counts as unchecked.", "Vertical affinities and the other thresholds have no check of their own."], "check_of_the_search": "120 of these molecules, of up to 25 atoms, were drawn at random and calculated again from other starts, with twice the search. Of 63 main-group ones, 59 kept their ionisation energies and adiabatic affinity within 0.05 eV (about 0.5% of an ionisation energy), and in 1 a value changed by over 0.2 eV or only one search found the ion. Of 57 with a transition metal, 54 kept their ionisation energies and adiabatic affinity within 0.05 eV (about 0.5% of an ionisation energy), and in none a value changed by over 0.2 eV or only one search found the ion.", "check_in_a_second_code": "Psi4 1.11 repeated ωB97M-V's single points for 56 small molecules drawn at random, from its own first guess and with no search for the electronic state. Of 99 adiabatic ionisation energies and affinities, 88 agree within 0.02 eV (about 0.2% of an ionisation energy, or 1% of an affinity), and 9 differ by over 0.1 eV. In 8 of those Psi4's total energies are the higher, as they would be if it stopped in a higher state. The median difference is 0.3 meV. ", "doubts": ["Some of these results are doubtful; see the notes after them."], "ionisation": {"vertical_ionisation_energy": {"eV": {"ωB97M-V": 10.29, "PBE0-D3(BJ)": 9.97, "r²SCAN-D4": 9.77, "B2GP-PLYP-D3(BJ)": 10.3, "CCSD(T)": 10.39}, "agreement": "They agree on its sign, and span 0.62 eV (6% of ωB97M-V's).", "of_which_eV": {"spin–orbit": 0.0}}, "adiabatic_ionisation_energy": {"eV": {"ωB97M-V": 9.59, "PBE0-D3(BJ)": 9.41, "r²SCAN-D4": 9.3, "B2GP-PLYP-D3(BJ)": 9.62, "CCSD(T)": 9.68}, "agreement": "They agree on its sign, and span 0.38 eV (4% of ωB97M-V's).", "of_which_eV": {"zero-point": -0.05, "spin–orbit": 0.0}}, "the_ion's_relaxation_from_the_neutral's_structure_in_ωB97M-V_eV": -0.65, "the_orbital_that_is_emptied_in_ωB97M-V": {"percent_on": {"N 2p": 56, "H 1s": 21, "Cl 3p": 14, "Ti 3d": 5}, "rms_radius_Å": 2.1, "without_that_electron_it_is_a": "doublet"}}, "attachment": {"vertical_electron_affinity": {"eV": {"ωB97M-V": 2.03, "PBE0-D3(BJ)": 1.84, "r²SCAN-D4": 1.5, "B2GP-PLYP-D3(BJ)": 1.62, "CCSD(T)": 1.74}, "agreement": "They agree on its sign, and span 0.53 eV (26% of ωB97M-V's).", "of_which_eV": {"spin–orbit": 0.0}}, "adiabatic_electron_affinity": {"eV": {"ωB97M-V": 2.75, "PBE0-D3(BJ)": 2.51, "r²SCAN-D4": 2.18, "B2GP-PLYP-D3(BJ)": 2.29, "CCSD(T)": 2.4}, "agreement": "They agree on its sign, and span 0.57 eV (21% of ωB97M-V's).", "of_which_eV": {"zero-point": 0.05, "spin–orbit": 0.0}}, "anion's_vertical_detachment_energy": {"eV": {"ωB97M-V": 3.29, "PBE0-D3(BJ)": 3.01, "r²SCAN-D4": 2.56, "B2GP-PLYP-D3(BJ)": 2.76, "CCSD(T)": 2.9}, "agreement": "They agree on its sign, and span 0.73 eV (22% of ωB97M-V's).", "of_which_eV": {"spin–orbit": 0.0}}, "the_ion's_relaxation_from_the_neutral's_structure_in_ωB97M-V_eV": -0.67, "the_extra_electron's_orbital_in_the_relaxed_anion_in_ωB97M-V": {"percent_on": {"Ti 3d": 78, "Cl 3p": 13, "beyond the free atoms' filled and partly filled shells": 7}, "rms_radius_Å": 1.3, "without_that_electron_it_is_a": "singlet"}}, "breaking": {"a_threshold_is": "The least energy that an electron has to bring, for two parts at rest in their lowest forms. An ion can appear later than that, since no barrier or rate of breaking is calculated, and attachment happens only at the molecule's resonances, which aren't calculated either. A negative threshold means that the step gives out energy. To break a bond into neutrals or an ion pair, an electron usually has to excite the molecule first, which can take several eV more than the energy given. Only the breaks that are listed were calculated, and another, such as one within a ligand or the loss of H2 or HX, may need less.", "breaks": [{"parts": [{"species": "TiCl2(NSi2H6)", "name": "dichloro(disilylamido)titanium", "spins": {"TiCl2(NSi2H6)": "doublet", "TiCl2(NSi2H6)⁺": "singlet", "TiCl2(NSi2H6)⁻": "triplet"}, "in_ωB97M-V_eV": {"adiabatic ionisation energy, to TiCl2(NSi2H6)⁺ (rearranged)": 7.49, "adiabatic electron affinity": 1.92}, "notes": ["TiCl2(NSi2H6)⁺ has 2 new Ti–Si contacts at a bonding distance (2.66 Å) and 2 new Ti–H contacts at a bonding distance (1.95 Å).", "In the search's def2-SVP, the lowest form with the neutral's bonds is a triplet 1.8 eV higher, which may not be a minimum."]}, {"species": "Cl", "name": "chlorine atom", "spins": {"Cl": "doublet", "Cl⁺": "triplet", "Cl⁻": "singlet"}, "in_ωB97M-V_eV": {"adiabatic ionisation energy": 12.99, "adiabatic electron affinity": 3.59}}], "thresholds": [{"bond dissociation energy at 0 K": "TiCl3(NSi2H6) → TiCl2(NSi2H6) + Cl", "eV": {"ωB97M-V": 3.87, "PBE0-D3(BJ)": 4.02, "r²SCAN-D4": 4.33, "B2GP-PLYP-D3(BJ)": 4.25, "CCSD(T)": 4.2}, "agreement": "They agree on its sign, and span 0.46 eV (12% of ωB97M-V's).", "of_which_eV": {"zero-point": -0.07, "spin–orbit": -0.04}}, {"dissociative ionisation": "e⁻ + TiCl3(NSi2H6) → TiCl2(NSi2H6)⁺ (rearranged) + Cl + 2 e⁻", "eV": {"ωB97M-V": 11.36, "PBE0-D3(BJ)": 11.3, "r²SCAN-D4": 11.39, "B2GP-PLYP-D3(BJ)": 11.33, "CCSD(T)": 11.39}, "agreement": "They agree on its sign, and span 0.09 eV (1% of ωB97M-V's).", "of_which_eV": {"zero-point": -0.01, "spin–orbit": -0.04}, "dissociation_energy_of_TiCl3(NSi2H6)⁺_into_these_in_ωB97M-V_eV": 1.77}, {"dissociative ionisation": "e⁻ + TiCl3(NSi2H6) → TiCl2(NSi2H6) + Cl⁺ + 2 e⁻", "eV": {"ωB97M-V": 16.86, "PBE0-D3(BJ)": 16.99, "r²SCAN-D4": 17.36, "B2GP-PLYP-D3(BJ)": 17.14, "CCSD(T)": 17.1}, "agreement": "They agree on its sign, and span 0.50 eV (3% of ωB97M-V's).", "of_which_eV": {"zero-point": -0.07, "spin–orbit": -0.01}, "dissociation_energy_of_TiCl3(NSi2H6)⁺_into_these_in_ωB97M-V_eV": 7.27}, {"dissociative attachment": "e⁻ + TiCl3(NSi2H6) → TiCl2(NSi2H6)⁻ + Cl", "eV": {"ωB97M-V": 1.95, "PBE0-D3(BJ)": 2.21, "r²SCAN-D4": 2.66, "B2GP-PLYP-D3(BJ)": 2.53, "CCSD(T)": 2.48}, "agreement": "They agree on its sign, and span 0.71 eV (36% of ωB97M-V's).", "of_which_eV": {"zero-point": -0.12, "spin–orbit": -0.04}, "dissociation_energy_of_TiCl3(NSi2H6)⁻_into_these_in_ωB97M-V_eV": 4.7}, {"dissociative attachment": "e⁻ + TiCl3(NSi2H6) → TiCl2(NSi2H6) + Cl⁻", "eV": {"ωB97M-V": 0.29, "PBE0-D3(BJ)": 0.5, "r²SCAN-D4": 0.76, "B2GP-PLYP-D3(BJ)": 0.74, "CCSD(T)": 0.68}, "agreement": "They agree on its sign, and span 0.47 eV (162% of ωB97M-V's).", "of_which_eV": {"zero-point": -0.07, "spin–orbit": 0.0}, "dissociation_energy_of_TiCl3(NSi2H6)⁻_into_these_in_ωB97M-V_eV": 3.04}, {"ion pair": "e⁻ + TiCl3(NSi2H6) → TiCl2(NSi2H6)⁺ (rearranged) + Cl⁻ + e⁻", "eV": {"ωB97M-V": 7.77, "PBE0-D3(BJ)": 7.78, "r²SCAN-D4": 7.82, "B2GP-PLYP-D3(BJ)": 7.82, "CCSD(T)": 7.87}, "agreement": "They agree on its sign, and span 0.10 eV (1% of ωB97M-V's).", "of_which_eV": {"zero-point": -0.01, "spin–orbit": 0.0}}]}, {"parts": [{"species": "TiCl3", "name": "titanium trichloride", "spins": {"TiCl3": "doublet", "TiCl3⁺": "singlet", "TiCl3⁻": "triplet"}, "in_ωB97M-V_eV": {"adiabatic ionisation energy": 9.18, "adiabatic electron affinity": 2.18}}, {"species": "NSi2H6", "name": "disilylaminyl radical", "spins": {"NSi2H6": "doublet", "NSi2H6⁺": "singlet", "NSi2H6⁻": "singlet"}, "in_ωB97M-V_eV": {"adiabatic ionisation energy, to NSi2H6⁺ (rearranged)": 5.74, "adiabatic electron affinity": 2.97}, "notes": ["NSi2H6⁺ has 1 stretched or broken Si–H bond (2.29 Å) and 1 new N–H contact at a bonding distance (1.02 Å).", "In the search's def2-SVP, the lowest form with the neutral's bonds is a triplet 3.4 eV higher, which may not be a minimum."]}], "thresholds": [{"bond dissociation energy at 0 K": "TiCl3(NSi2H6) → TiCl3 + NSi2H6", "eV": {"ωB97M-V": 3.56, "PBE0-D3(BJ)": 3.66, "r²SCAN-D4": 3.82, "B2GP-PLYP-D3(BJ)": 4.12, "CCSD(T)": 4.07}, "agreement": "They agree on its sign, and span 0.56 eV (16% of ωB97M-V's).", "of_which_eV": {"zero-point": -0.13, "spin–orbit": 0.0}}, {"dissociative ionisation": "e⁻ + TiCl3(NSi2H6) → TiCl3⁺ + NSi2H6 + 2 e⁻", "eV": {"ωB97M-V": 12.73, "PBE0-D3(BJ)": 12.64, "r²SCAN-D4": 12.49, "B2GP-PLYP-D3(BJ)": 12.88, "CCSD(T)": 12.92}, "agreement": "They agree on its sign, and span 0.43 eV (3% of ωB97M-V's).", "of_which_eV": {"zero-point": -0.11, "spin–orbit": 0.0}, "dissociation_energy_of_TiCl3(NSi2H6)⁺_into_these_in_ωB97M-V_eV": 3.15}, {"dissociative ionisation": "e⁻ + TiCl3(NSi2H6) → TiCl3 + NSi2H6⁺ (rearranged) + 2 e⁻", "eV": {"ωB97M-V": 9.29, "PBE0-D3(BJ)": 9.52, "r²SCAN-D4": 9.84, "B2GP-PLYP-D3(BJ)": 9.81, "CCSD(T)": 9.82}, "agreement": "They agree on its sign, and span 0.55 eV (6% of ωB97M-V's).", "of_which_eV": {"zero-point": 0.02, "spin–orbit": 0.0}, "dissociation_energy_of_TiCl3(NSi2H6)⁺_into_these_in_ωB97M-V_eV": -0.3}, {"dissociative attachment": "e⁻ + TiCl3(NSi2H6) → TiCl3⁻ + NSi2H6", "eV": {"ωB97M-V": 1.38, "PBE0-D3(BJ)": 1.63, "r²SCAN-D4": 1.98, "B2GP-PLYP-D3(BJ)": 2.12, "CCSD(T)": 2.11}, "agreement": "They agree on its sign, and span 0.74 eV (54% of ωB97M-V's).", "of_which_eV": {"zero-point": -0.15, "spin–orbit": 0.0}, "dissociation_energy_of_TiCl3(NSi2H6)⁻_into_these_in_ωB97M-V_eV": 4.13}, {"dissociative attachment": "e⁻ + TiCl3(NSi2H6) → TiCl3 + NSi2H6⁻", "eV": {"ωB97M-V": 0.58, "PBE0-D3(BJ)": 0.81, "r²SCAN-D4": 0.97, "B2GP-PLYP-D3(BJ)": 1.18, "CCSD(T)": 1.03}, "agreement": "They agree on its sign, and span 0.60 eV (103% of ωB97M-V's).", "of_which_eV": {"zero-point": -0.15, "spin–orbit": 0.0}, "dissociation_energy_of_TiCl3(NSi2H6)⁻_into_these_in_ωB97M-V_eV": 3.34}, {"ion pair": "e⁻ + TiCl3(NSi2H6) → TiCl3⁻ + NSi2H6⁺ (rearranged) + e⁻", "eV": {"ωB97M-V": 7.11, "PBE0-D3(BJ)": 7.49, "r²SCAN-D4": 8.0, "B2GP-PLYP-D3(BJ)": 7.81, "CCSD(T)": 7.86}, "agreement": "They agree on its sign, and span 0.89 eV (13% of ωB97M-V's).", "of_which_eV": {"zero-point": 0.0, "spin–orbit": 0.0}}]}], "notes": ["In ωB97M-V the lowest dissociative ionisation here is e⁻ + TiCl3(NSi2H6) → TiCl3 + NSi2H6⁺ (rearranged) + 2 e⁻, at 9.29 eV. It's the lowest in the other methods too.", "Of the thresholds given, the lowest whose ion keeps its own bonds is e⁻ + TiCl3(NSi2H6) → TiCl3⁺ + NSi2H6 + 2 e⁻, at 12.73 eV.", "In ωB97M-V the form found of TiCl3(NSi2H6)⁺ lies 0.30 eV above TiCl3 and NSi2H6⁺ (rearranged), so it's at best metastable, and a loose complex of those would be lower.", "In ωB97M-V the lowest dissociative attachment here is e⁻ + TiCl3(NSi2H6) → TiCl2(NSi2H6) + Cl⁻, at 0.29 eV. It's the lowest in the other methods too."]}, "structures": [{"species": "TiCl3(NSi2H6)", "spin": "singlet", "in_ωB97X-D3(BJ)": {"parts": [{"part": "Ti", "count": 1, "Hirshfeld_charge_e": 0.46}, {"part": "Cl", "count": 2, "distances_Å": {"Ti–Cl": 2.187}, "Hirshfeld_charge_e": -0.14}, {"part": "Cl", "count": 1, "distances_Å": {"Ti–Cl": 2.179}, "Hirshfeld_charge_e": -0.11}, {"part": "NSi2H6", "count": 1, "distances_Å": {"Ti–N": 1.819}, "Hirshfeld_charge_e": -0.06}], "angles_degrees": {"Cl–Ti–Cl": [111], "Cl–Ti–N": [105, 109]}, "zero_point_energy_eV": 1.701, "atoms_Å": "Ti 0.000 0.000 0.000; Cl -0.958 -1.550 1.209; Cl -1.382 0.814 -1.475; Cl 0.842 1.584 1.250; Si 2.622 -1.497 -0.045; N 1.336 -0.758 -0.974; Si 1.385 -0.789 -2.726; H 2.287 -1.317 1.387; H 3.908 -0.828 -0.359; H 2.705 -2.940 -0.375; H 1.425 0.590 -3.263; H 0.214 -1.520 -3.259; H 2.634 -1.507 -3.095"}}, {"species": "TiCl3(NSi2H6)⁺", "spin": "doublet", "⟨S²⟩_in_ωB97M-V": 0.76, "starts_relaxed": {"by the learned potential": 20, "by DFT": 2}, "in_ωB97X-D3(BJ)": {"parts": [{"part": "Ti", "count": 1, "Hirshfeld_charge_e": 0.52, "Hirshfeld_spin": 0.01}, {"part": "Cl", "count": 2, "distances_Å": {"Ti–Cl": 2.132}, "Hirshfeld_charge_e": -0.01, "Hirshfeld_spin": 0.04}, {"part": "Cl", "count": 1, "distances_Å": {"Ti–Cl": 2.132}, "Hirshfeld_charge_e": -0.01, "Hirshfeld_spin": 0.0}, {"part": "NSi2H6", "count": 1, "distances_Å": {"Ti–N": 1.999}, "Hirshfeld_charge_e": 0.52, "Hirshfeld_spin": 0.92}], "angles_degrees": {"Cl–Ti–Cl": [114, 115], "Cl–Ti–N": [103, 106]}, "zero_point_energy_eV": 1.651, "atoms_Å": "Ti 0.000 0.000 0.000; Cl -0.800 -1.604 1.153; Cl -1.327 0.731 -1.500; Cl 0.965 1.535 1.119; Si 2.835 -1.623 -0.014; N 1.516 -0.857 -0.982; Si 1.602 -0.881 -2.786; H 2.520 -1.421 1.411; H 4.051 -0.917 -0.474; H 2.779 -3.036 -0.452; H 1.596 0.553 -3.147; H 0.368 -1.591 -3.183; H 2.847 -1.588 -3.144"}}, {"species": "TiCl3(NSi2H6)⁻", "spin": "doublet", "⟨S²⟩_in_ωB97M-V": 0.75, "starts_relaxed": {"by the learned potential": 20, "by DFT": 2}, "in_ωB97X-D3(BJ)": {"parts": [{"part": "Ti", "count": 1, "Hirshfeld_charge_e": 0.32, "Hirshfeld_spin": 0.89}, {"part": "Cl", "count": 3, "distances_Å": {"Ti–Cl": 2.292}, "Hirshfeld_charge_e": -0.3, "Hirshfeld_spin": 0.02}, {"part": "NSi2H6", "count": 1, "distances_Å": {"Ti–N": 1.955}, "Hirshfeld_charge_e": -0.42, "Hirshfeld_spin": 0.03}], "angles_degrees": {"Cl–Ti–Cl": [108, 112, 117], "Cl–Ti–N": [105, 110]}, "zero_point_energy_eV": 1.65, "atoms_Å": "Ti 0.000 0.000 0.000; Cl -0.976 -1.523 1.408; Cl -1.571 0.638 -1.548; Cl 1.006 1.813 0.987; Si 2.654 -1.613 -0.131; N 1.420 -0.859 -1.033; Si 1.453 -0.761 -2.738; H 2.394 -1.417 1.321; H 4.013 -1.062 -0.428; H 2.749 -3.086 -0.379; H 1.407 0.638 -3.245; H 0.351 -1.517 -3.395; H 2.734 -1.358 -3.246"}}], "notes_on_the_results": {"doubts": ["ωB97M-V is 0.75 eV from CCSD(T) for e⁻ + TiCl3(NSi2H6) → TiCl3⁻ + NSi2H6⁺ (rearranged) + e⁻ (and over 0.35 eV for the adiabatic electron affinity, the anion's vertical detachment energy and 6 more thresholds), so the main value is unsure.", "CCSD(T) is unsure, since its triples move it by 0.99 eV for e⁻ + TiCl3(NSi2H6) → TiCl3⁻ + NSi2H6 (and over 0.6 eV for the adiabatic electron affinity, the anion's vertical detachment energy and 6 more thresholds)."]}, "run_times": ["ωB97X-D3(BJ) relaxations of a neutral species, with its vibrations, and its single points in four functionals and with spin–orbit coupling, and its ions at that structure, its Hartree–Fock orbitals and its dipole in small fields, in PySCF, 2 runs (12 to 13 atoms): 1,325 to 2,145 s each on 8 vCPUs (AMD EPYC).", "CCSD(T) in a quadruple-zeta basis, in PySCF, 6 runs (13 atoms): 1,071 to 13,465 s each on 32 vCPUs (AMD EPYC, Intel Xeon).", "search over the ions' shapes, conformers and spins, with the learned potential OrbMol-v2, 4 runs (4 to 13 atoms): 21 to 78 s each on 4 vCPUs (AMD EPYC).", "ωB97X-D3(BJ) relaxations of a cation, with its vibrations, and its single points in four functionals and with spin–orbit coupling, in PySCF, 2 runs (12 to 13 atoms): 1,479 to 1,574 s each on 8 vCPUs (AMD EPYC).", "ωB97X-D3(BJ) relaxations of an anion, with its vibrations, and its single points in four functionals and with spin–orbit coupling, in PySCF, 2 runs (12 to 13 atoms): 2,176 to 2,405 s each on 8 vCPUs (AMD EPYC).", "search over shapes, conformers and spins, with the learned potential OrbMol-v2 (12 atoms): 28 s on 4 vCPUs (AMD EPYC).", "CCSD(T) in a quadruple-zeta basis, in PySCF, 12 runs (4 to 12 atoms): 82 to 7,092 s each on 16 vCPUs (AMD EPYC, Intel Xeon).", "ωB97X-D3(BJ) relaxations of a neutral species, with its vibrations, and its single points in four functionals and with spin–orbit coupling, and its ions at that structure, its Hartree–Fock orbitals and its dipole in small fields, in PySCF, 3 runs (1 to 9 atoms): 20 to 705 s each on 4 vCPUs (AMD EPYC).", "CCSD(T) in a quadruple-zeta basis, in PySCF, 6 runs (1 to 9 atoms): 6 to 269 s each on 4 vCPUs (AMD EPYC).", "ωB97X-D3(BJ) relaxations of a cation, with its vibrations, and its single points in four functionals and with spin–orbit coupling, in PySCF, 3 runs (1 to 9 atoms): 14 to 594 s each on 4 vCPUs (AMD EPYC).", "ωB97X-D3(BJ) relaxations of an anion, with its vibrations, and its single points in four functionals and with spin–orbit coupling, in PySCF, 3 runs (1 to 9 atoms): 13 to 838 s each on 4 vCPUs (AMD EPYC)."]}